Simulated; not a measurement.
{"formula": "Mg2HgZn2Se5", "space_group": "I-4m2", "property": "piezoelectric response", "method": {"name": "r²SCAN+rVV10, from the Berry phases and stresses of strained cells, the Born charges and the vibrations at Γ, at 0 K, with the response to a field in r²SCAN", "program": "dft", "known_error": "In our tests of r²SCAN on three crystals like wurtzite, d₃₃ was 2 to 20% from the measured one, and a soft crystal's coefficients, or those whose electrons' and atoms' parts largely cancel, can be much further off."}, "notes": ["The coefficients are the independent ones of one domain, in Voigt's notation, with x along a and y in the plane of a and b. e is for a held strain, and d for a free crystal.", "The values leave out spin–orbit coupling.", "The remaining notes are on the crystal's structure and ground state.", "The gap in r²SCAN+rVV10 is typically 20 to 30% too narrow, by our tests."], "values": {"largest_longitudinal_e_C_per_m2": 0.31, "largest_longitudinal_d_pC_per_N": 5.6, "largest_shear_d_pC_per_N": 11.8, "size_of_hydrostatic_d_pC_per_N": 0.0, "largest_longitudinal_g_mV_m_per_N": 58.6, "largest_thickness_coupling_k2_percent": 1.1, "largest_shear_thickness_coupling_k2_percent": 3.5, "largest_clamped_film_e31f_C_per_m2": 0.33, "largest_harvesting_figure_GPa": 1.1, "e_C_per_m2": {"e15": -0.32, "e31": -0.17}, "d_pC_per_N": {"d15": -11.8, "d31": -2.8}, "elastic_constants_GPa": {"C11": 90.7, "C12": 31.3, "C13": 49.9, "C33": 75.0, "C44": 26.8, "C66": 11.2}}, "structure": {"cell": {"a": 4.123, "c": 29.506}, "sites": [["Mg", "4e", 0, 0, 0.1987], ["Hg", "2a", 0, 0, 0], ["Zn", "4e", 0, 0, 0.3985], ["Se", "2c", 0, 0.5, 0.25], ["Se", "4f", 0, 0.5, 0.0562], ["Se", "4f", 0, 0.5, 0.6475]], "relaxed_in": "r²SCAN+rVV10", "starting_structure": "a calculated one, made by putting other elements into a structure from the Materials Project or the Crystallography Open Database and relaxing it with the learned potential PET-OMat"}, "ground_state": {"method": "r²SCAN+rVV10", "program": "dft", "energy_above_hull_meV_per_atom": 29, "magnetic_order": "none"}, "notes_on_the_results": {"notes": ["The longitudinal e is largest in size along (x, y, z) = (0.82, 0.00, 0.58), at −0.31 C/m². Of that, +0.73 comes from the electrons with the atoms held, and −1.04 from the atoms' shifts.", "A plate's most nearly longitudinal thickness vibration has a coupling k² of up to 1.1%, with the plate's normal along (x, y, z) = (0.80, 0.00, 0.59). Along it, the static permittivity with the cell held is 10.5, and the stiffness against stretching is 95 GPa. A shear thickness vibration's k² is up to 3.5%, with the normal along a. Its motion is along (x, y, z) = (0.00, 0.00, 1.00), with an e of 0.32 C/m² in size and a stiffness at zero field of 26.8 GPa. The static permittivity along that normal is 11.5.", "In a film that its substrate holds in the plane, the transverse coefficient e₃₁,f, which is the charge on its faces for a stretch in the plane, is up to 0.33 C/m² in size, with the film's normal along (x, y, z) = (0.80, 0.00, 0.60). With that normal, e₃₁,f is +0.33 C/m² for a stretch along (x, y, z) = (−0.60, 0.00, 0.80), against +0.24 for one across that. Of the +0.33, −0.69 comes from the electrons with the atoms held, and +1.02 from the atoms' shifts. The harvesting figure e₃₁,f²/ε is up to 1.1 GPa, with the normal along (x, y, z) = (0.79, 0.00, 0.61), where the film's relative permittivity is 10.6.", "In size, the largest longitudinal d is 5.6 pC/N, along (x, y, z) = (0.82, 0.00, 0.58). The largest voltage coefficient g of a plate with electrodes on its faces, which is d over the free crystal's permittivity, both along its normal, is 58.6 mV m/N, along (x, y, z) = (0.79, 0.00, 0.61). The largest shear coefficient of any cut is 11.8 pC/N in size, with the field along a, and the shear in a plane that contains the field. The crystal isn't polar, so an equal pressure on all sides gives no polarisation."]}, "run_times": {"this_property": ["r²SCAN+rVV10 finite-difference Γ-point phonons with their ground state (10 atoms, 128 k-points): 8 s on one H100 GPU.", "r²SCAN DFPT permittivity and Born charges with their ground state (10 atoms, 128 k-points, further k-points of its own for the field's response): 5 s on one H100 GPU.", "r²SCAN+rVV10 single point with Berry-phase polarisation, 5 runs (10 atoms, 8×8×8 k-mesh): 65 s to 2.7 min each on 16 vCPUs (AMD EPYC), summing to 8.7 min.", "Together these used 2.3 vCPU-hours and 13 s of an H100."]}}